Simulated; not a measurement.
{"formula": "ScMg2TiCu4", "space_group": "P4/mmm", "property": "orbital make-up of the electronic states", "method": {"name": "r²SCAN, with Löwdin's projections of the states", "program": "our DFT code", "known_error": "In our tests on 61 crystals, our DFT code and VASP agreed within 0.05 eV on a centre and 1 point on a share nine times in ten, but another choice of orbitals often changes a share by 10 to 60% of itself, and typically moves a centre by 0.1 eV, or by 0.3 for an early metal's d and 0.7 for a metal's p."}, "notes": ["Our DFT code projects the states on free atoms' orbitals, made orthogonal by Löwdin's method, and our own script averages over energy, so counts and shares are approximate.", "A shell's centre is the mean energy of the middle 80% of its filled states, over all its element's atoms, and its marks are the means around their 10% and 90% points. Its count includes its share of the bonds, so a formally empty shell has one too.", "Energies are from the Fermi level, and states are counted down to −12 eV, or −17 for Sc 3d and Ti 3d. A shell may have gaps between its marks, so its centre is a mean and needn't be a level. Weight in a distant band can pull a mark far out, and the centre too.", "Densities of states are of both spins, and are converged to about 5%, except beside narrow peaks and in dips. Those at the Fermi level are averaged over about 0.1 eV, so beside a steep edge they take in its tail.", "The rest of the states lies in shells that aren't named, such as most elements' outer s, or in no orbital, as between the atoms. Most metals' empty p shells aren't projected on, so their neighbours' counts and shares take in part of that weight.", "The d shell of Sc is wide enough to take in part of the neighbours' states, so its weight in the filled states and at the Fermi level can be too high."], "values": {"filled_shells": {"Sc 3d": {"electrons_per_atom": 2.1, "centre_eV": -1.81, "lower_mark_eV": -4.2, "upper_mark_eV": -0.2}, "Ti 3d": {"electrons_per_atom": 3.2, "centre_eV": -1.61, "lower_mark_eV": -4.1, "upper_mark_eV": -0.2}, "Cu 3d": {"electrons_per_atom": 9.7, "centre_eV": -3.28, "lower_mark_eV": -3.9, "upper_mark_eV": -2.6}}, "states_at_the_fermi_level_per_eV_per_atom": 0.65, "mean_states_per_eV_per_atom_in_ranges_from_the_fermi_level": {"−1.5 to 0 eV": 0.54, "−0.3 to 0 eV": 0.66, "0 to 0.3 eV": 0.51, "0 to 1.5 eV": 0.56}, "shares_at_the_fermi_level_percent": {"Ti 3d": 38, "Sc 3d": 22, "Cu 3d": 10, "the rest": 30}, "states_at_the_fermi_level_per_eV_per_atom_of_its_element": {"Sc 3d": 1.13, "Ti 3d": 1.97, "Cu 3d": 0.13}}, "structure": {"cell": {"a": 4.42, "c": 6.215}, "sites": [["Sc", "1a", 0, 0, 0], ["Mg", "1b", 0, 0, 0.5], ["Mg", "1c", 0.5, 0.5, 0], ["Ti", "1d", 0.5, 0.5, 0.5], ["Cu", "4i", 0, 0.5, 0.2705]], "relaxed_in": "r²SCAN", "starting_structure": "a calculated one from the Open Quantum Materials Database"}, "ground_state": {"method": "r²SCAN", "program": "our DFT code", "energy_above_hull_meV_per_atom": 32, "magnetic_order": "none"}, "notes_on_the_results": {"notes": ["Within 1.5 eV of the Fermi level the density of states, per eV and atom and averaged over about 0.1 eV, is highest (1.11) at +1.40 eV. Within 1.5 eV of the Fermi level it is lowest (0.32) at +0.55 eV."]}, "run_times": {"this_property": ["Our DFT code, r²SCAN single point with density of states (8 atoms, 384 k-points, 2,475-point k-mesh for the density of states): 11 s on 16 vCPUs (AMD EPYC)."]}}